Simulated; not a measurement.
{"formula": "Y3IrPt2Sn3", "space_group": "P-62m", "property": "band gap", "method": {"name": "HSE06, without phonons or spin–orbit coupling", "program": "dft", "known_error": "In our tests HSE06 closed several narrow gaps, of up to 0.3 eV, and an optical one of 0.75 eV. A zero can also be false where the real crystal has a lower symmetry."}, "structure": {"cell": {"a": 7.458, "c": 4.01}, "sites": [["Y", "3f", 0.4048, 0, 0], ["Ir", "1a", 0, 0, 0], ["Pt", "2d", "1/3", "2/3", 0.5], ["Sn", "3g", 0.7453, 0, 0.5]], "relaxed_in": "r²SCAN", "starting_structure": "a calculated one from the Open Quantum Materials Database"}, "values": {"band_gap_eV": 0.0, "band_gap_with_spin_orbit_eV": null}, "ground_state": {"method": "r²SCAN", "program": "dft", "energy_above_hull_meV_per_atom": 0, "band_gap_eV": 0.0, "band_gap_with_spin_orbit_eV": 0.0, "magnetic_order": "none"}, "notes_on_the_results": {"notes": ["HSE06 with spin–orbit coupling wasn't run, since so plain a metal would have no gap with it either."]}, "run_times": {"this_property": ["HSE06 single point with band energies (9 atoms, 112 k-points, bands at 7 k-points): 46 s on 16 vCPUs (AMD EPYC)."]}}